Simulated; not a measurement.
{"formula": "CaZnFe(AsO4)2(O2)", "space_group": "P-1", "property": "dielectric response", "method": {"name": "r²SCAN+U (U = 2.5 eV on Fe) finite displacements for the vibrations and the Born charges, by forces and Berry phases, and HSE06 perturbation theory for the electronic permittivity, at 0 K, in its magnetic order", "program": "dft", "known_error": "In our tests of this method on magnetic insulators in which HSE06 gave a value, most of them with a U, the electronic permittivity was typically 5% from the measured one (12 crystals, whose mean errors reached 10%), and the static one typically 7% (15, many measured at room temperature, whose mean errors reached 21%)."}, "notes": ["Perturbation theory here doesn't take r²SCAN with spin, so the electronic permittivity is HSE06's, on the same structure.", "The indices and the reflectance, at normal incidence, hold well below the gap and above the vibrations, and the polarisability is by Clausius and Mossotti's relation. A single permittivity is a mean over directions, and the single index and the reflectance follow from the mean electronic permittivity. The principal indices are listed lowest first, and the birefringence is their spread.", "Tensors have x along a and y in the plane of a and b, and a Born tensor is that of the atom at its site's listed position, with a row for each direction of the field. An element's sites are numbered in the structure's order.", "The listed frequencies are harmonic, at Γ and transverse, with each degenerate set given once. Stability away from Γ wasn't calculated.", "The remaining notes are on the crystal's structure and ground state.", "In our tests on oxides, the gap in r²SCAN with a U missed measured ones by 0.5 eV on average, and was about as often too wide as too narrow.", "r²SCAN+U can choose the wrong magnetic order, or give one to a crystal that really has none."], "caution": "Some of these results are doubtful; see the notes after them.", "values": {"static_permittivity": 13.4, "electronic_permittivity": 3.49, "ionic_permittivity": 9.91, "refractive_index": 1.87, "principal_refractive_indices": [1.78, 1.841, 1.977], "birefringence": 0.198, "reflectance_below_the_gap": 0.092, "electronic_polarisability_Å3_per_formula_unit": 19.9, "static_permittivity_tensor": [[13.3, -1.5, -1.9], [-1.5, 13.0, 1.2], [-1.9, 1.2, 13.9]], "electronic_permittivity_tensor": [[3.69, 0.22, -0.16], [0.22, 3.54, -0.13], [-0.16, -0.13, 3.23]], "born_charges_e": [{"site": "Ca", "mean": 2.61, "tensor": [[2.77, 0.05, 0.13], [0.07, 2.52, 0.02], [-0.44, -0.34, 2.53]]}, {"site": "Zn", "mean": 2.29, "tensor": [[2.64, 0.05, -0.39], [-0.21, 2.22, -0.1], [-0.06, -0.36, 2.02]]}, {"site": "Fe", "mean": 3.8, "tensor": [[3.8, 0.18, -0.01], [0.49, 4.33, -0.64], [-0.66, 0.25, 3.27]]}, {"site": "As", "mean": 3.71, "tensor": [[3.45, 0.44, 0.17], [0.47, 3.98, 0.25], [0.2, -0.23, 3.7]]}, {"site": "O1", "mean": -0.76, "tensor": [[-1.36, -0.01, -0.15], [-0.12, -0.67, -0.04], [-0.01, -0.02, -0.26]]}, {"site": "O2", "mean": -1.69, "tensor": [[-2.16, 0.31, 0.24], [0.29, -1.3, 0.07], [0.09, 0.21, -1.61]]}, {"site": "O3", "mean": -1.62, "tensor": [[-1.57, -0.4, 0.22], [-0.37, -1.43, 0.13], [0.43, 0.37, -1.85]]}, {"site": "O4", "mean": -2.07, "tensor": [[-1.85, -0.37, -0.6], [-0.31, -2.46, -0.78], [-0.43, -0.62, -1.92]]}, {"site": "O5", "mean": -1.92, "tensor": [[-1.12, -0.1, 0.25], [-0.13, -2.66, 0.72], [0.3, 0.51, -1.97]]}], "infrared_active_frequencies_cm-1": [83, 86, 103, 137, 140, 175, 186, 192, 196, 218, 242, 271, 288, 302, 320, 372, 387, 465, 474, 491, 698, 775, 820, 918], "permittivity_that_each_adds": [1.48, 1.87, 1.38, 0.27, 0.22, 0.09, 0.17, 1.04, 0.09, 0.09, 0.96, 0.04, 0.15, 0.18, 0.09, 0.06, 0.46, 0.28, 0.28, 0.09, 0.3, 0.15, 0.08, 0.08], "other_optical_frequencies_cm-1": [148, 166, 186, 199, 261, 284, 304, 351, 386, 415, 434, 475, 505, 707, 799, 823, 927, 1186], "highest_polar_longitudinal_frequency_cm-1": 962}, "structure": {"cell": {"a": 5.202, "b": 5.258, "c": 7.41, "alpha": 73.66, "beta": 73.82, "gamma": 76.55}, "sites": [["Ca", "1a", 0, 0, 0], ["Zn", "1g", 0, 0.5, 0.5], ["Fe", "1f", 0.5, 0, 0.5], ["As", "2i", 0.4374, 0.4203, 0.7889], ["O", "2i", 0.0841, 0.0845, 0.4536], ["O", "2i", 0.2214, 0.665, 0.2491], ["O", "2i", 0.277, 0.2735, 1.0037], ["O", "2i", 0.3375, 0.3105, 0.6211], ["O", "2i", 0.3474, 0.7618, 0.7443]], "relaxed_in": "r²SCAN+U (U = 2.5 eV on Fe)", "starting_structure": "a calculated one from the Alexandria database"}, "ground_state": {"method": "r²SCAN+U", "program": "dft", "energy_above_hull_meV_per_atom": 88, "magnetic_order": "antiferromagnetic"}, "notes_on_the_results": {"notes": ["Of the 9.91 that the ions add to the mean permittivity, 1.87 comes from the vibration at 86 cm⁻¹ (kinetic energy 34% Zn, 32% Ca, 14% O and 12% Fe), 1.48 from that at 83 cm⁻¹ (50% Ca, 26% Zn and 14% O) and 1.38 from that at 103 cm⁻¹ (47% O, 22% Ca and 18% Zn). The polar vibrations' mean frequency, weighted by what each adds and taken over inverse squares, is 120 cm⁻¹.", "The lowest optical vibration's kinetic energy is 50% Ca, 26% Zn and 14% O, and the highest one's 100% O.", "Where the gap without exact exchange is narrow or closed, as it is here, HSE06's electronic permittivity can be far off.", "Whether it has a gap depends on its magnetic state, since it is a metal in at least one other that was tried.", "The structure's symmetry forbids piezoelectricity.", "For comparison, the crystal was relaxed again and calculated wholly in PBEsol, with a U of 3.5 eV on Fe. Its volume there is 0.1% smaller. Its gap on the k-mesh is then 0.33 eV. That gives a mean electronic permittivity of 5.80 and a static one of 16.8, with the lowest vibration at 80 cm⁻¹. That relaxation, and any run in PBEsol with phonons or Berry phases, count in this record's times, but not in its values."]}, "run_times": {"this_property": ["r²SCAN+U finite-difference Γ-point phonons with their ground state (30 atoms, 72 k-points, spin-polarised): 29 min on 16 vCPUs (Intel Xeon).", "r²SCAN+U single point with Berry-phase polarisation, 46 runs (30 atoms, 140 k-points, spin-polarised): 19 s to 2.6 min each on 16 vCPUs, summing to 73 min.", "HSE06 single point (30 atoms, 24 k-points, spin-polarised): 2.0 min on 16 vCPUs (Intel Xeon).", "HSE06 DFPT permittivity and Born charges with their ground state (30 atoms, 24 k-points, further k-points of its own for the field's response, spin-polarised): 14 min on 32 vCPUs (Intel Xeon).", "PBEsol+U single point, 4 runs (30 atoms, spin-polarised): from 7 s (30 k-points) to 32 s (140 k-points) on 16 vCPUs (AMD EPYC), summing to 79 s.", "PBEsol+U search for the lowest filling of the orbitals (30 atoms, 12 k-points, spin-polarised, light settings): 19 s on 4 vCPUs (AMD EPYC).", "PBEsol+U relaxation (30 atoms, 60 k-points, spin-polarised, 6 steps): 27 s on 16 vCPUs (AMD EPYC).", "PBEsol+U single point with band energies, 3 runs (30 atoms, 140 k-points, spin-polarised): from 37 s (bands at 30 k-points) to 74 s (bands at 215 k-points) on 16 vCPUs (AMD EPYC), summing to 2.5 min.", "PBEsol+U DFPT Γ-point phonons, permittivity and Born charges with their ground state (30 atoms, 140 k-points, further k-points of its own for the field's response, spin-polarised): 12 min on 16 vCPUs (AMD EPYC).", "Together these used 40 vCPU-hours."]}}